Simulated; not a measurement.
{"fragment": "Sc(Me-amd)Cp2", "formula": "ScC14H19N2", "covered_by": "CH3*, 14 in the cell, or 6.9 a nm²", "abbreviations": {"Me-amd": "N,N'-dimethylacetamidinate, C4H9N2", "Cp": "cyclopentadienyl, C5H5"}, "face": "Al₃Sc(111)", "about": "Part of a network of reactions for the thermal atomic layer deposition of Al3Sc on itself. The slab was cut from the crystal at rev-vdW-DF2's lattice (a = 4.094 Å), and is 7.3 Å thick, with its lowest 50% of atoms held and Al and Sc outermost. In rev-vdW-DF2 it had the lowest surface energy of 9 endings of 5 low-index faces that aren't polar, each in its smallest cell, at chemical potentials midway between those of the film's equilibria with its two neighbouring solids. In rev-vdW-DF2's tests of this slab with Cl, CO and an adatom, a finer k-mesh than the energies' moved an energy of adsorption by up to 0.03 eV (2.3%), a wider cell (where the site was the same) by 0.04 eV (2.8%), and more held layers by 0.11 eV (7.6%), where the percentages are of those energies' mean size.", "method": "Plane-wave PAW DFT in our DFT code. rev-vdW-DF2 made the structures and vibrations, from starts that learned potentials proposed, and r²SCAN+rVV10, optB88-vdW and RPBE are single points on those structures. optB88-vdW is close kin to rev-vdW-DF2, so their agreement shows little. RPBE has no dispersion, so it binds large fragments too weakly, to the slab and to each other. A star marks what is adsorbed. Energies are electronic, with no zero-point energy unless they say so. PET-MAD ran with D3 dispersion. The slab is Al84Sc28, with its lowest 56 atoms held, in a cell of 2.03 nm² by 30 Å, with a dipole correction. Its k-mesh is 2×2 shifted for structures and 2×2 shifted for energies, which are extrapolated from a Gaussian smearing of 0.2 eV. Each energy had a search for lower electronic states. rev-vdW-DF2's also tested for a magnet, and the other methods have spin only where it found one. In a bond or a structure the slab's atoms are marked (s) and the layer's (l), and z is from the slab's highest atom under the layer alone. Atoms count as bonded within 1.22 times the sum of their covalent radii plus 0.1 Å, and hollows of different stacking aren't told apart. Wavenumbers are with the slab held still, so by the reduced mass the stretch of a bond to one of its atoms is too low, by up to about half where that atom is much the lighter. The layer is held still too, so the stretch of a heavy atom's bond to one of its light atoms can be several times too low. The layer's copies are spectators, and whatever the equation names is added to them. Every structure has that same count, which stay whole on the slab but are arranged anew, and its energy is taken against the layer alone, as its own search arranged it, which needn't be the lowest way. What is added can squeeze the spectators into the rest of a small cell, which can cost more than on a wide face at this coverage. Only a metal atom that is added, bare or in a complex, may bond to spectators, and not if one of its ligands is their like. Any other bond to one counts as another species, and so as another step. Whether such a layer would form, or last at a process's temperature, isn't tested here.", "the_layer_alone_in_rev-vdW-DF2": {"copies_by_their_bonds": {"C to 1 Al and 1 Sc": 14}}, "known_errors": ["Against 9 binding energies of H, O and small molecules on Ru, Rh and Ir, derived from measurements, the mean absolute error was 0.33 eV (29% of the mean size) in rev-vdW-DF2, 0.49 (43%) in r²SCAN+rVV10, 0.33 (29%) in optB88-vdW and 0.29 (25%) in RPBE. In rev-vdW-DF2, all of them were too strong. RPBE's error is mostly that of NH₃ and two alkanes, which it binds too weakly or not at all. In rev-vdW-DF2, 7 differences between them of over 0.2 eV (0.61 on average) were 25% off, and 100% had the right sign. So rev-vdW-DF2 missed our pass mark (0.2 eV and 25%, with differences under 50% off and 85% right in sign). Trends between faces are barely tested. No measured case had a halogen, a precursor or a large ligand, or was on Mo or a compound.", "In all 26 whole reactions that were checked against tabulated enthalpies (of metal halides, carbonyls and RuO₄), all four methods put the way from the gaseous precursor to the film too far uphill, by a mean 1.6 to 1.9 eV a molecule (47% to 57% of the mean size). Their spread doesn't show this error, and how it's shared among the steps is unknown.", "That check is of clean faces. Among spectators only two values were checked, water's binding among O on Ru and CO's barrier to burning among O on Rh (with 0.44 of a layer, against the measured 0.5), and the mean absolute error was 0.18 eV (20% of the mean size) in rev-vdW-DF2, 0.33 (37%) in r²SCAN+rVV10, 0.18 (21%) in optB88-vdW and 0.27 (30%) in RPBE. These are too few for a pass.", "A lower arrangement may exist. A fragment that is no step's reactant has seldom had such a start.", "Of 161 random states and tops on covered faces, a search twice as long from another seed found one lower by over 0.1 eV for 29 (18%), by 1.12 eV at most, and only a higher one for 25. It found one for 1 of the 2 that had none.", "In 14 random cases with no spin in the narrower cells, VASP's r²SCAN+rVV10 gave the saddles' heights over their two ends within 0.008 eV of this program's on average (1.0% of their mean size), and 0.04 eV at worst."], "search": "The learned potential PET-MAD relaxed 56 starts, and then 32 changes to the lowest. The starts brought the free molecule down onto the layer or into a hole in it, or took its poses from the clean face, so a lower form may lie behind a barrier. One more had DFT's state on the clean face, held while the spectators settled. Another learned potential relaxed the lowest again. DFT relaxed 4 of the proposed structures.", "reaction": "Sc(Me-amd)Cp2(g) → Sc(Me-amd)Cp2*", "its_energy_eV": {"covered": {"rev-vdW-DF2": -0.68, "r²SCAN+rVV10": -0.72, "optB88-vdW": -0.94, "RPBE": 0.43, "range": "1.37 eV, 198% of their mean size (0.26 eV without RPBE)", "signs": "differ, but only by RPBE's"}, "clean": {"rev-vdW-DF2": -1.25, "r²SCAN+rVV10": -1.29, "optB88-vdW": -1.32, "RPBE": 0.13}}, "rise_from_the_clean_face_eV": {"rev-vdW-DF2": 0.57, "r²SCAN+rVV10": 0.57, "optB88-vdW": 0.38, "RPBE": 0.3, "range": "0.27 eV, 59% of their mean size (0.19 eV without RPBE)", "signs": "agree"}, "in_rev-vdW-DF2": {"bonded": "it lies clear of the slab", "bonded_on_the_clean_face": "C to 1 Sc (×5)", "bonds_to_the_slab_Å": "none, and the nearest contact is 3.65 Å", "own_bonds_Å": {"Sc1–N6": 2.19, "C2–N6": 1.44, "Sc1–C7": 2.59, "N6–C7": 1.34, "C7–C8": 1.51, "Sc1–N12": 2.19, "C7–N12": 1.34, "N12–C13": 1.44, "Sc1–C17": 2.51, "Sc1–C19": 2.5, "C17–C19": 1.42, "Sc1–C21": 2.51, "C19–C21": 1.42, "Sc1–C23": 2.49, "C21–C23": 1.42, "Sc1–C25": 2.5, "C17–C25": 1.42, "C23–C25": 1.42, "Sc1–C27": 2.5, "Sc1–C29": 2.5, "C27–C29": 1.42, "Sc1–C31": 2.51, "C29–C31": 1.42, "Sc1–C33": 2.51, "C31–C33": 1.42, "Sc1–C35": 2.5, "C27–C35": 1.42, "C33–C35": 1.42}, "bader_charge_e": -0.03, "bader_charges_e": {"Sc1": 1.79, "C2": 0.37, "N6": -1.2, "C7": 0.99, "C8": 0.0, "N12": -1.2, "C13": 0.37, "C17": -0.13, "C19": -0.16, "C21": -0.13, "C23": -0.16, "C25": -0.13, "C27": -0.14, "C29": -0.15, "C31": -0.15, "C33": -0.15, "C35": -0.14}, "work_function_eV": {"the_layer_alone": 3.52, "with_it": 3.52}, "wavenumbers_cm-1": "18 25 34 36 40 44 49 72 76 94 96 110 123 126 151 162 197 207 222 228 234 237 268 276 296 341 374 382 544 558 567 605 606 607 612 739 756 764 767 767 775 784 834 834 834 834 858 865 869 870 945 1001 1003 1006 1009 1011 1048 1052 1052 1054 1057 1074 1086 1111 1125 1127 1136 1199 1247 1249 1338 1356 1358 1360 1365 1377 1396 1414 1422 1427 1429 1432 1432 1434 1440 1447 1449 1465 1515 2859 2867 2913 2918 2935 2981 2982 2988 3051 3112 3116 3117 3120 3129 3132 3134 3140 3144 3149", "to_the_nearest_spectators_Å": ["H36–H(l) 2.14", "H36–H(l) 2.26", "H28–H(l) 2.46"], "structure_Å": "Sc1 0.00 0.00 6.42; C2 3.02 1.19 5.28; H3 3.44 0.17 5.30; H4 3.35 1.66 4.33; H5 3.50 1.76 6.11; N6 1.59 1.12 5.40; C7 0.79 2.18 5.25; C8 1.27 3.56 4.92; H9 0.67 4.00 4.11; H10 2.33 3.57 4.62; H11 1.15 4.22 5.79; N12 -0.50 1.92 5.51; C13 -1.48 2.98 5.54; H14 -2.49 2.54 5.65; H15 -1.34 3.68 6.39; H16 -1.49 3.58 4.61; C17 0.02 1.45 8.47; H18 -0.14 2.52 8.35; C19 -0.99 0.47 8.67; H20 -2.06 0.67 8.74; C21 -0.37 -0.79 8.77; H22 -0.87 -1.74 8.92; C23 1.03 -0.61 8.61; H24 1.78 -1.39 8.63; C25 1.27 0.78 8.43; H26 2.24 1.25 8.29; C27 -1.64 -1.01 4.83; H28 -2.49 -0.40 4.53; C29 -1.59 -1.87 5.95; H30 -2.40 -2.06 6.65; C31 -0.30 -2.46 6.00; H32 0.06 -3.16 6.74; C33 0.45 -1.95 4.91; H34 1.49 -2.19 4.67; C35 -0.38 -1.06 4.18; H36 -0.09 -0.48 3.31; H(l) 1.31 0.83 2.37; H(l) -1.21 1.06 2.09; H(l) -2.58 -0.53 2.07"}, "notes": ["Sc(Me-amd)Cp2* is bound differently on the clean face (C to 1 Sc (×5)), so the two faces' values are of unlike states."], "run_times": ["a search for a fragment's layers with the learned potential PET-MAD (224 atoms): 5,656 s on 16 vCPUs (AMD EPYC).", "anneals by molecular dynamics, and relaxations with a learned potential, and not DFT (168 atoms): 98 s on one shared H100.", "relaxations with a learned potential, and not DFT, 2 runs (168 to 204 atoms): 1 to 2 s each on one shared H100.", "rev-vdW-DF2 relaxation of a slab in our DFT code, 8 runs (168 to 204 atoms): 112 to 1,338 s each on 16 vCPUs (AMD EPYC, Intel Xeon).", "rev-vdW-DF2 single point on a slab in our DFT code, with a search for lower electronic states, 4 runs (168 to 204 atoms): 53 to 630 s each on 16 vCPUs (AMD EPYC, Intel Xeon).", "a search for a fragment's poses with the learned potential PET-MAD (148 atoms): 2,035 s on 16 vCPUs (AMD EPYC).", "a search for a fragment's poses among spectators with the learned potential PET-MAD (204 atoms): 1,320 s on 16 vCPUs (AMD EPYC).", "a search for spectators' places around a held fragment with the learned potential PET-MAD (204 atoms): 338 s on 16 vCPUs (Intel Xeon).", "r²SCAN+rVV10 single point on a slab in our DFT code, with a search for lower electronic states, 2 runs (168 to 204 atoms): 235 to 443 s each on 16 vCPUs (Intel Xeon).", "optB88-vdW single point on a slab in our DFT code, with a search for lower electronic states, 2 runs (168 to 204 atoms): 75 to 110 s each on 16 vCPUs (Intel Xeon).", "RPBE single point on a slab in our DFT code, with a search for lower electronic states, 2 runs (168 to 204 atoms): 68 to 85 s each on 16 vCPUs (AMD EPYC).", "rev-vdW-DF2 force constants of an adsorbate by finite differences in our DFT code, 6 runs (204 atoms): 1,019 to 1,951 s each on 16 vCPUs (AMD EPYC, Intel Xeon)."]}